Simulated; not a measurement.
{"formula": "La2Se2S", "space_group": "Ibam", "property": "refractive index and optical absorption", "method": {"name": "r²SCAN+rVV10 by independent particles, moved to HSE06's gap, without excitons, local fields, phonons or spin–orbit coupling", "program": "dft", "known_error": "In our tests on 54 crystals with direct gaps over 1.2 eV, it missed the refractive index measured below the gap by 3% on average, while Abbe numbers were about a quarter too high, and absorption near the edge was often only half the measured."}, "notes": ["r²SCAN+rVV10 misplaces the f levels of La, so the transitions from or to them are unreliable.", "Coordinates of k are in the reciprocal axes of the conventional cell."], "caution": "Some of these results are doubtful; see the notes after them.", "values": {"refractive_index_at_long_wavelengths": 2.57, "electronic_permittivity": 6.63, "refractive_index_at_589_nm": 2.8, "refractive_index_at_589_nm_by_polarisation": {"along a": 2.77, "along b": 2.83, "along c": 2.8}, "birefringence_at_long_wavelengths": 0.053, "birefringence_at_589_nm": 0.063, "abbe_number": null, "onset_of_direct_absorption_at_1_per_μm_eV": 2.38, "onset_above_band_gap_eV": 1.42, "onset_of_direct_absorption_at_10_per_μm_eV": 3.12, "direct_absorption_at_589_nm_per_μm": 0.35, "efficiency_of_an_ideal_solar_cell_0.5_μm_thick_by_direct_absorption_percent": 6.4}, "structure": {"cell": {"a": 7.81, "b": 11.611, "c": 6.4}, "sites": [["La", "8j", 0.248, 0.1109, 0], ["Se", "8j", 0.1367, 0.3566, 0], ["S", "4a", 0, 0, 0.25]], "relaxed_in": "r²SCAN+rVV10", "starting_structure": "a calculated one from the Alexandria database"}, "ground_state": {"method": "r²SCAN+rVV10", "program": "dft", "energy_above_hull_meV_per_atom": 102, "magnetic_order": "none"}, "notes_on_the_results": {"notes": ["Every transition is moved up by 0.39 eV, which makes the least direct gap 0.99 eV, as in HSE06. The band gap in HSE06 is 0.96 eV, and without phonons nothing is absorbed between the two.", "The transition across r²SCAN+rVV10's least direct gap, at the zone-boundary point k = (0, 1, 0), is forbidden or nearly so: its Kane energy 2|p|²/m is under 0.01 eV. The first transition at that point whose mean Kane energy is 1 eV or more lies 1.85 eV higher.", "Direct absorption that is under 1 per μm, but can still matter in a thick piece, begins at the least direct gap of 0.99 eV.", "Some polarisation reaches 1 per μm at 2.29 eV, and at 2.93 eV all of them do, a spread of 0.64 eV. By axis, it is first reached at 2.93 eV along a, 2.29 eV along b and 2.32 eV along c.", "Up to 8 eV, the mean ε₂, smoothed by 0.1 eV, has peaks of 9.7 at 4.6 eV and 9.9 at 6.4 eV.", "Light of 589 nm lies above the direct gap, so the index there is the real part of a complex one, which we haven't tested and which can change fast with the wavelength. The mean index rises by 0.2064 from 656 to 486 nm, for an Abbe number of 8.7, which doesn't count, since the crystal absorbs at or near those wavelengths.", "Sunlight (AM1.5G) offers 50.4 mA/cm² above the band gap of 0.96 eV, of which a film 500 nm thick on a mirror, with no reflection at its front, absorbs 11.0. With only the radiative loss of a perfect absorber with that gap, a film's efficiency would be 6.4%.", "The onsets share the error of HSE06's gap. In our tests on 27 semiconductors to which it gave under 1 eV, HSE06 missed the measured gap by 0.2 eV on average.", "The remaining notes are on the crystal's structure and ground state.", "At its size, the gap in r²SCAN+rVV10 is typically 20 to 40% too narrow, by our tests, and can be under half the real one."]}, "run_times": {"this_property": ["HSE06 single point with band energies (10 atoms, 75 k-points, bands at 3 k-points): 30 s on 16 vCPUs (Intel Xeon).", "r²SCAN+rVV10 single point with independent-particle optics (10 atoms, 128 k-points, 160 bands, k·p interpolation between the k-points): 3.0 min on 4 vCPUs (Intel Xeon).", "r²SCAN+rVV10 single point with independent-particle optics (10 atoms, 128 k-points, 1 k-point for the optics, 65 empty bands): 52 s on 4 vCPUs (Intel Xeon).", "Together these used 24 vCPU-minutes."]}}